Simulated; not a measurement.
{"subject": "Segregation of Al in place of Cu to the (101)[010] symmetric tilt boundary of CuAl2 (θ phase)", "series": ["Guests in place of Cu at the (101)[010] symmetric tilt boundary of CuAl2 (θ phase), in which the guest changes", "Al in place of Cu at the grain boundaries of CuAl2 (θ phase), in which the boundary changes"], "method": "Plane-wave PAW r²SCAN, at a cutoff of 450 eV, with no spin–orbit coupling, zero-point energy or entropy. The periodic cell has 168 sites and one guest for every 0.92 nm² of the boundary, 9.8 Å from its images. Its size is fixed, and its second boundary, whose atoms are held, is 13.3 Å away. The learned potential PET-MAD proposed forms at the boundary from 24 starts. r²SCAN relaxed 2 of those forms, mostly the likeliest to be lowest. The perfect crystal, in a cell of 96 sites, was searched likewise. A guest beside a vacancy wasn't tried, and a large one may lie lower there. Relaxations ran to 0.015 eV/Å, looser than the program's default, on 4 k-points with a Gaussian smearing of 0.25 eV. Each energy is a single point on 23 k-points, at a smearing of 0.15 eV, with a search for lower electronic states, extrapolated to no smearing. In those the program solves a few k-points and interpolates to the rest, which isn't its default, and the search's trials take a coarser mesh. The other cells' meshes are about as dense. The other methods are such single points on r²SCAN's lowest structures, scaled to their own volume of CuAl2: PBEsol (360 eV, lengths × 1.0011) and RPBE (360 eV, lengths × 1.0199). Neighbours are an element's atoms up to 1.25 times as far as its nearest. A Bader charge is left out where the program warned that the basins are ill-defined. A segregation energy is a form's energy less that of the guest's lowest form in the perfect crystal, so a negative one means that the boundary binds it. Whether the guest would dissolve or precipitate isn't tested.", "known_errors": "In our tests on 6 cases in conducting compounds, twice the area moved the lowest segregation energy by 0.03 eV on average (3% of the mean size, and at most 0.05 eV), and the change in the work of separation by 0.02 eV on average (2% of the mean size, and at most 0.03 eV). Harder searches on other potentials found a form over 0.05 eV lower, in the bulk or at the boundary, in 1 of 20 random cases, and on the faces in 1 of 20. The wider cells were of NiAl, RuAl and TiN, the searches were in those, ZrN and TaN, and neither had a silicide or an antisite.", "lab_check": "Too few measurements could be compared to pass or fail our segregation energies in conducting compounds. Against the only one, a loosely measured free energy in NiAl, r²SCAN bound the guest too strongly, by 438% of the measured size.", "clean_boundary": {"method": "r²SCAN", "crystal": "θ phase", "disorientation_deg": 77.37, "energy_J_m2": 0.232, "excess_volume_A": 0.16, "work_of_separation_J_m2": 2.21, "roomiest_hole_radius_A": 1.97, "roomiest_hole_radius_in_the_bulk_A": 1.85, "repeat_in_coincidence_cells": 1, "found_by": "A search of 2,770 trials on interatomic potentials, ranked by the learned PET-MAD, varied the grains' slide, the boundary's number of atoms and its repeat, at the crystal's composition. r²SCAN relaxed the lowest candidates, and this is the lowest of those that ended soundly, or the simplest that ties with it. Another form lies within 3% of its energy."}, "in_the_perfect_crystal": [{"form": "in place of Cu", "r²SCAN": {"site_without_the_guest": {"neighbours": "2 Cu at a mean 2.40 Å and 8 Al at a mean 2.56 Å", "Voronoi_volume_A3": 12.1}, "guest_to_neighbours_A": {"Cu": [2.37, 2.37], "Al": [2.66, 2.66, 2.66, 2.66, 2.66, 2.67, 2.67, 2.67]}, "guest_Voronoi_volume_A3": 13.3, "largest_move_of_the_host_A": 0.11, "guest_Bader_charge_e": 0.18}}], "at_the_boundary": [{"form": "in place of Cu, on the plane", "such_places_per_nm2": 4.34, "r²SCAN": {"site_without_the_guest": {"neighbours": "8 Al at a mean 2.57 Å and 2 Cu at a mean 2.49 Å", "Voronoi_volume_A3": 12.6}, "guest_to_neighbours_A": {"Cu": [2.44, 2.45], "Al": [2.6, 2.6, 2.69, 2.71, 2.71, 2.77, 2.79, 2.79]}, "guest_Voronoi_volume_A3": 14.2, "largest_move_of_the_host_A": 0.25, "segregation_energy_eV": -0.02}}, {"form": "in place of Cu, 2.0 Å from the plane", "such_places_per_nm2": 8.67, "r²SCAN": {"site_without_the_guest": {"neighbours": "8 Al at a mean 2.57 Å and 2 Cu at a mean 2.45 Å", "Voronoi_volume_A3": 12.4}, "guest_to_neighbours_A": {"Cu": [2.4, 2.44], "Al": [2.55, 2.62, 2.62, 2.71, 2.73, 2.77, 2.83, 2.88]}, "guest_Voronoi_volume_A3": 14.4, "largest_move_of_the_host_A": 0.36, "segregation_energy_eV": 0.09}}], "lowest_form": {"segregation_energy_eV": {"r²SCAN": -0.02, "PBEsol": -0.02, "RPBE": -0.01}, "agreement": "In r²SCAN, PBEsol and RPBE the value is within 0.05 eV of zero."}, "cohesion": {"method": "The cell is parted at the weakest cut that was found for the clean boundary (others may be as weak) by 13 Å of vacuum, with a dipole correction, and relaxed. The change in the work of separation is the guest's energy on the faces less that in its lowest form at the boundary (Rice and Wang's measure), so a positive one strengthens it and a negative one embrittles it. This is ideal brittle parting, with no plasticity, and it matters only as far as the guest gathers there. r²SCAN relaxed 3 of the potential's forms on the faces.", "lab_check": "Too few measurements could be compared to pass or fail our changes to cohesion in conducting compounds. r²SCAN had the right sign for 0 of 2 guests that mechanical tests find to strengthen NiAl's boundaries, or for 2 of 2 with the guest left where the cut finds it. No other compound was checked.", "with_the_guest_in_its_lowest_form_on_or_just_under_either_face": {"form": "in place of Cu, in the outermost plane of a face that ends in Al and Cu", "r²SCAN": {"site_without_the_guest": {"neighbours": "6 Al at a mean 2.52 Å and 1 Cu at a mean 2.48 Å"}, "guest_off_that_site_A": 0.36, "guest_to_neighbours_A": {"Al": [2.53, 2.57, 2.74, 2.78, 2.79, 2.84], "Cu": [2.63]}, "largest_move_of_the_host_A": 0.25, "change_in_work_function_eV": -0.09, "segregation_energy_eV": -0.64}, "change_in_work_of_separation_eV_per_guest": {"r²SCAN": -0.62, "PBEsol": -0.57, "RPBE": -0.42}, "at_this_coverage": {"r²SCAN": {"J_m2": -0.11, "percent_of_the_clean_work": -4.9}}, "agreement": "The methods agree on the sign. In r²SCAN, PBEsol and RPBE it lowers the work of separation of the boundary. They span 0.20 eV, or 32% of the largest."}, "with_the_guest_left_where_that_cut_finds_it": "the same form"}, "structure": {"about": "The lowest form at the boundary, relaxed in r²SCAN, in Å, from the guest outwards. The boundary is normal to z.", "cell": [[9.002, -3.842, 0.0], [6.001, 7.685, 0.0], [0.0, 0.0, 26.559]], "atoms": "Al 0.00 0.00 0.00; Cu 0.12 -1.50 -1.93; Cu 0.12 -1.50 1.94; Al 2.21 1.36 0.00; Al -1.05 2.37 0.02; Al 2.13 -1.63 0.03; Al -2.13 -0.19 -1.66; Al -2.13 -0.19 1.67; Al -0.80 -2.65 0.00; Al 1.07 0.80 -2.44; Al 1.07 0.81 2.45; Al -3.88 1.36 0.00; Al 1.02 3.71 1.57; Al 1.02 3.72 -1.56; Cu -2.86 2.30 -1.96; Cu -2.87 2.30 1.97; Al -0.86 2.28 -3.51; Al -0.86 2.28 3.52; Al -3.99 -1.63 0.01; Al -0.84 -0.71 -4.19; Al -0.84 -0.71 4.20; Al 4.05 -0.10 -1.61; Al 4.04 -0.10 1.62; Al -2.00 -3.05 2.38; Al -2.00 -3.05 -2.38; Al 1.08 -3.93 -1.61; Cu 3.16 2.32 -1.97; Cu 3.16 2.32 1.98; Al 1.07 -3.94 1.62; Al 2.14 -1.55 3.51; Al 2.14 -1.56 -3.51; Cu -2.94 -3.86 0.00; Cu -2.98 3.86 0.00; Cu -2.90 0.79 -3.85; Cu 0.11 -3.05 -3.81; Cu 0.11 -3.05 3.82; Cu -2.90 0.79 3.85; Cu 3.14 0.78 -3.84; Cu 3.14 0.78 3.85; Al -0.92 5.25 0.00; Al -3.87 -1.55 -3.54; Al -3.87 -1.55 3.54; Al 5.03 2.24 0.02; Al 1.07 0.78 -5.38; Al 1.08 0.78 5.39; Al -1.99 4.61 -2.37; Al -1.99 4.61 2.38; Al -5.00 0.78 -2.37; Al -5.00 0.78 2.38; Al 2.16 3.13 -4.19; Al 2.16 3.13 4.19; Cu -5.92 -0.03 0.00; Cu 0.11 4.61 -3.81; Cu 0.12 4.61 3.82; Cu -5.85 -1.55 -1.96; Cu -5.86 -1.55 1.97; Cu -2.89 -0.72 -5.72; Cu -2.89 -0.72 5.72; Al -1.93 -3.06 -5.38; Al -1.92 -3.06 5.38; Cu 0.11 3.13 -5.71; Cu 0.11 3.13 5.71; Al 1.07 -2.22 -6.05; Al 1.07 -2.22 6.05; Cu 3.12 -0.72 -5.72; Cu 3.11 -0.72 5.72; Al 2.16 -4.56 -4.19; Al 2.15 -4.56 4.19; Al -1.94 1.63 -6.06; Al -1.94 1.63 6.07; Al 5.16 2.29 -3.52; Al 5.16 2.30 3.52; Al 5.17 -0.72 -4.20; Al 5.16 -0.72 4.21; Cu 0.12 -4.55 -5.71; Cu 0.11 -4.55 5.71; Al -0.84 -0.73 -7.25; Al -0.85 -0.73 7.25; Al -4.94 0.77 -5.38; Al -1.93 4.62 -5.37; Al -4.94 0.77 5.39; Al -1.93 4.63 5.38; Al 4.07 1.63 -6.06; Al 4.07 1.63 6.06; Cu 0.11 1.62 -7.58; Cu 0.11 1.62 7.59; Al -4.94 -2.22 -6.06; Al -4.94 -2.22 6.06; Al 2.16 3.12 -7.24; Al 2.15 3.12 7.25; Al 2.16 0.13 -7.92; Al 2.15 0.12 7.92; Cu -2.89 -2.23 -7.59; Cu -2.89 -2.22 7.59; Cu 3.11 -2.22 -7.59; Cu 3.11 -2.22 7.59; Al -0.85 -3.72 -7.92; Al -0.85 -3.72 7.92; Al -3.85 0.13 -7.92; Al -3.85 0.12 7.92; Al 2.16 -4.56 -7.25; Al 2.15 -4.56 7.25; Al -0.85 3.97 -7.92; Al -0.85 3.97 7.92; Al 5.15 -0.72 7.25; Al 5.16 -0.72 -7.25; Al 1.06 -2.22 9.11; Al 1.06 -2.22 -9.11; Al -1.94 1.62 9.11; Al -1.94 1.62 -9.11; Cu 0.10 0.13 -9.47; Cu 0.10 0.13 9.47; Cu 6.11 1.62 -7.58; Cu 6.11 1.62 7.59; Al -1.93 -1.38 -9.78; Al -1.93 -1.38 9.78; Al 4.07 1.62 9.11; Al 4.07 1.62 -9.11; Al 1.07 2.46 -9.78; Al 1.07 2.46 9.78; Cu -2.89 -3.72 -9.47; Cu -2.90 -3.72 9.47; Al -4.94 -2.22 9.11; Al -4.94 -2.22 -9.11; Cu -2.89 3.97 -9.47; Cu -2.90 3.97 9.47; Al 4.07 -1.38 -9.78; Al 4.07 -1.38 9.78; Al 2.20 0.13 -10.92; Al 2.20 0.12 10.92; Al 1.07 -5.22 -9.78; Al 1.07 -5.22 9.78; Cu -5.90 0.13 -9.47; Cu -5.90 0.12 9.47; Cu 0.07 -1.41 11.32; Cu 0.07 -1.41 -11.33; Al -3.80 0.13 -10.92; Al -3.80 0.12 10.92; Al -0.80 -3.72 -10.92; Al -0.80 -3.72 10.92; Al -0.80 3.97 -10.91; Al -0.80 3.97 10.92; Al -0.83 0.99 11.71; Al -0.83 0.99 -11.71; Cu -2.93 2.44 11.32; Cu -2.93 2.44 -11.33; Cu 3.07 2.44 11.32; Cu 3.07 2.44 -11.33; Al 2.17 -2.85 11.71; Al 2.17 -2.85 -11.71; Al -3.83 -2.85 11.71; Al -3.83 -2.85 -11.71; Al 5.17 0.99 11.71; Al 5.17 0.99 -11.71; Cu -5.93 -1.41 11.32; Cu -5.93 -1.41 -11.33; Al 1.11 -0.49 13.28; Al -1.82 -1.36 13.28; Al 1.18 2.48 13.28; Cu 0.15 -2.95 13.28; Cu -2.85 0.89 13.28; Cu 3.15 0.89 13.28; Al -1.89 3.35 13.28; Al 4.18 -1.36 13.28; Cu 0.15 4.74 13.28; Al -4.89 -0.49 13.28; Al 4.11 3.35 13.28; Al 1.18 -5.20 13.28"}, "run_times": ["relaxations with the learned potential PET-MAD, which propose the guest's sites, 3 runs (96 to 168 atoms): 31 to 203 s each on 16 vCPUs (AMD EPYC).", "r²SCAN relaxation, 11 runs (96 to 168 atoms): 84 to 318 s each on 8 vCPUs (AMD EPYC).", "r²SCAN single point, with a search for lower electronic states, in the DFT code, 2 runs (96 atoms): 283 to 375 s each on 8 vCPUs (AMD EPYC).", "PBEsol stresses of the perfect crystal, for its lattice, in the DFT code (6 atoms): 51 s on 16 vCPUs (AMD EPYC).", "PBEsol single point, with a search for lower electronic states, in the DFT code, 2 runs (96 atoms): 139 to 158 s each on 8 vCPUs (AMD EPYC).", "RPBE stresses of the perfect crystal, for its lattice, in the DFT code (6 atoms): 49 s on 16 vCPUs (AMD EPYC).", "RPBE single point, with a search for lower electronic states, in the DFT code, 2 runs (96 atoms): 138 to 153 s each on 8 vCPUs (AMD EPYC).", "r²SCAN single point, with a search for lower electronic states, in the DFT code, 4 runs (168 atoms): 26 to 44 s each on one H200.", "r²SCAN single point, with a search for lower electronic states, in the DFT code (168 atoms): 636 s on 16 vCPUs (AMD EPYC).", "PBEsol single point, with a search for lower electronic states, in the DFT code, 4 runs (168 atoms): 16 to 22 s each on one H200.", "RPBE single point, with a search for lower electronic states, in the DFT code, 4 runs (168 atoms): 18 to 35 s each on one H200."]}